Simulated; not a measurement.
{"formula": "CsBi2", "space_group": "Fd-3m", "property": "relaxed structure and ground state", "method": {"name": "r²SCAN", "program": "dft", "spin_orbit_shift_from": {"band gap": "r²SCAN+SOC", "formation energy": "r²SCAN+SOC"}, "in_general": "The crystal is relaxed with density functional theory in a plane-wave PAW code, using r²SCAN, a meta-GGA functional, with spin. DFT starts from a learned potential's guess (PET-MAD or PET-OMat) where that lies near the starting structure, and from the starting structure too where the guess goes far. A few collinear magnetic orders are tried wherever a moment survives, and the relaxation keeps the starting symmetry unless such an order lowers it. All this is at 0 K, for perfectly ordered crystals, without zero-point energy, spin–orbit coupling, a Hubbard U or long-range dispersion forces."}, "values": {"volume_Å3_per_atom": 38.85, "density_g_per_cm3": 7.85, "formation_energy_eV_per_atom": -0.374, "cohesive_energy_eV_per_atom": 2.12, "band_gap_eV": 0.0, "formation_energy_with_spin_orbit_eV_per_atom": -0.416, "band_gap_with_spin_orbit_eV": 0.0, "magnetic_order": "none"}, "structure": {"origin_choice": 2, "cell": {"a": 9.77}, "sites": [["Cs", "8a", 0.125, 0.125, 0.125], ["Bi", "16d", 0.5, 0.5, 0.5]], "relaxed_in": "r²SCAN", "starting_structure": "a calculated one from the Materials Project", "before_relaxation": {"space_group": "Fd-3m", "origin_choice": 2, "cell": {"a": 9.759}, "sites": [["Cs", "8a", 0.125, 0.125, 0.125], ["Bi", "16d", 0.5, 0.5, 0.5]]}}, "notes_on_the_results": {"notes": ["Relaxed CsBi₂: space group Fd-3m, 6 atoms in the primitive cell, 38.85 Å³ per atom, 7.85 g/cm³", "Neighbours: Cs has 12 Bi at 4.05 Å and 4 Cs at 4.23 Å. Bi has 6 Bi at 3.45 Å and 6 Cs at 4.05 Å.", "Formation energy: −0.374 eV per atom, from bcc Cs (space group Im-3m) and rhombohedral Bi (space group R-3m).", "The final k-mesh (8×8×8) was chosen by PBEsol single points, as the coarsest of those tried that came within 3 meV per atom and 0.03 GPa of a run with 24,389 points. A metal's energy can swing from one mesh to the next, so the next finer ones needn't come as near.", "Magnetism: no moments. No lower state came from starting with parallel or opposed spins. The first, coarse run had moments, which died in the relaxation.", "Band gap (r²SCAN): none, so it is a metal. The density of states at the Fermi level, averaged over about 0.1 eV, is 0.44 per eV per atom. It comes from the bands on a denser k-mesh, of about 3,000 points, which leaves it uncertain by about 5%.", "In r²SCAN it is a metal with spin–orbit coupling and without it.", "In r²SCAN the coupling lowers the formation energy by 0.042 eV per atom, to −0.416."]}, "run_times": {"this_calculation": ["r²SCAN single point, 8 runs: from 4 s (6 atoms, 5×5×5 k-mesh, spin-polarised, light settings) to 20 s (12 atoms, 108 k-points, spin-polarised, light settings) on 4 vCPUs (AMD EPYC), summing to 72 s.", "r²SCAN relaxation, 3 runs (6 atoms): from 9 s (6×6×6 k-mesh, spin-polarised, 3 steps) to 21 s (8×8×8 k-mesh, 4 steps) on 4 vCPUs, summing to 40 s.", "PBEsol single point, 14 runs (6 atoms): from 6 s (8×8×8 k-mesh) to 2.1 min (29×29×29 k-mesh) on 4 vCPUs (Intel Xeon), summing to 6.1 min.", "r²SCAN single point with band energies (6 atoms, 8×8×8 k-mesh, bands at 132 k-points): 48 s on 4 vCPUs (Intel Xeon).", "r²SCAN single point with density of states (6 atoms, 8×8×8 k-mesh, 16×16×16 k-mesh for the density of states): 26 s on 4 vCPUs (Intel Xeon).", "r²SCAN+SOC single point with density of states (6 atoms, 8×8×8 k-mesh, 16×16×16 k-mesh for the density of states): 70 s on 4 vCPUs (Intel Xeon).", "Together these used 41 vCPU-minutes."]}}